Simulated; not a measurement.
{"formula": "Ag6InO8Cl", "space_group": "Fm-3m", "property": "electric field gradients and quadrupole couplings", "method": {"name": "r²SCAN", "program": "dft", "known_error": "In our tests on 74 crystals, 83 quadrupole couplings of various elements lay typically 10% from the measured ones, and within 25% four times in five, though small ones can be far off."}, "notes": ["The gradients are for atoms at rest. Vzz is the tensor's principal value of largest size. A coupling is the size of eQVzz/h, for the isotope's tabulated quadrupole moment Q (Stone, IAEA, INDC(NDS)-0833, 2021).", "Spin–orbit coupling is left out, which can move the gradients at and beside In. In our tests it moved some heavy elements' by next to nothing, and Bi's in Bi₂Se₃ by over half."], "caution": "Some of these results are doubtful; see the notes after them.", "structure": {"cell": {"a": 9.816}, "sites": [["Ag", "24d", 0, 0.25, 0.25], ["In", "4a", 0, 0, 0], ["Cl", "4b", 0.5, 0.5, 0.5], ["O", "32f", 0.1366, 0.1366, 0.1366]], "relaxed_in": "r²SCAN", "starting_structure": "a guess, made by putting other elements into another crystal's structure, and relaxing or resizing it with learned potentials"}, "values": {"sites": {"Ag": {"Vzz_1e21_V_per_m2": -4.73, "asymmetry": 0.58}, "In": {"Vzz_1e21_V_per_m2": 0.0}, "Cl": {"Vzz_1e21_V_per_m2": 0.0}, "O": {"Vzz_1e21_V_per_m2": -7.94, "asymmetry": 0.0, "Vzz_axis": "along ⟨111⟩", "isotope": "17O", "quadrupole_coupling_size_MHz": 4.91, "highest_NQR_line_MHz": 1.47}}}, "ground_state": {"method": "r²SCAN", "program": "dft", "energy_above_hull_meV_per_atom": 2, "magnetic_order": "none"}, "notes_on_the_results": {"notes": ["Among the atoms of O, Vzz lies along 4 different directions.", "By Löwdin's projections, O's p orbital along the axis of Vzz holds 1.76 electrons, and the two across it 1.60 each on average. These counts move charge from anions to cations, so they compare only between sites with like neighbours, and to about 0.03 electron. In our tests an imbalance of under 0.2 electron followed the gradient poorly.", "At Ag, a coarser mesh of k-points may change the gradient by up to a quarter, or by 0.04 × 10²¹ V/m² where it is small.", "The remaining notes are on the crystal's structure and ground state.", "By the formula's charges, there are holes on its Ag or its anions, which r²SCAN may spread too far. So the real crystal may have moments or a gap, as most other salts with such holes do in our calculations."]}, "run_times": {"this_property": ["r²SCAN single point with electric field gradients, 2 runs (16 atoms): 10 s (7×7×7 k-mesh) and 16 s (9×9×9 k-mesh) on 4 vCPUs (Intel Xeon).", "r²SCAN single point (16 atoms, 7×7×7 k-mesh): 16 s on 4 vCPUs (Intel Xeon).", "Together these used 2.8 vCPU-minutes."]}}